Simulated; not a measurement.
{"formula": "Ti4Pt2Zn5", "space_group": "P2/m", "property": "plasma frequency and Fermi velocity", "method": {"name": "r²SCAN", "program": "The DFT code and BoltzTraP2 26.3.1", "known_error": "In our tests on 28 metals, its plasma frequencies missed the measured ones by 13% in the median and were mostly too high, most of all in the magnets Fe and FeSn, at 1.7 and 2.6 times the measured."}, "notes": ["BoltzTraP2 interpolated the bands from 864 irreducible k-points. The sums over the Fermi surface are at 300 K, without spin–orbit coupling. The plasma frequency is Drude's, unscreened. All electrons are taken to have one mean free path λ, which isn't calculated. Correlations that make electrons heavier are left out.", "These are the figures of the magnetic order that is given, and can change much with that order.", "The remaining notes are on the crystal's structure and ground state.", "r²SCAN can give a metal moments that are too large, or that the real one lacks, and can choose the wrong order."], "structure": {"cell": {"a": 6.757, "b": 2.789, "c": 9.071, "beta": 93.5}, "sites": [["Ti", "2m", 0.2243, 0, 0.5465], ["Ti", "2m", 0.3532, 0, 0.1065], ["Pt", "2n", 0.4389, 0.5, 0.3531], ["Zn", "1b", 0, 0.5, 0], ["Zn", "2n", 0.0587, 0.5, 0.2892], ["Zn", "2n", 0.2892, 0.5, 0.8368]], "relaxed_in": "r²SCAN", "starting_structure": "a calculated one from the Alexandria database"}, "values": {"plasma_frequency_eV": 2.76, "rms_fermi_velocity_1e5_m_per_s": 3.0, "resistivity_times_mean_free_path_1e-16_ohm_m2": 20.6, "lowest_plasma_frequency_eV": 2.12, "highest_plasma_frequency_eV": 3.33, "resistivity_times_mean_free_path_along_best_axis_1e-16_ohm_m2": 14.5, "resistivity_times_mean_free_path_along_worst_axis_1e-16_ohm_m2": 32.1, "spin_polarisation_of_current_percent": 0}, "ground_state": {"method": "r²SCAN", "program": "dft", "energy_above_hull_meV_per_atom": 107, "magnetic_order": "ferrimagnetic"}, "notes_on_the_results": {"notes": ["The plasma frequency is 3.33 eV along b, 2.70 along [10−1] and 2.12 at 18° from [101], with a root mean square of 2.76.", "The resistivity times λ is 14.5 × 10⁻¹⁶ Ω m² along b, 21.9 along [10−1] and 32.1 at 17° from [101], with a harmonic mean of 20.6.", "The mean plasma frequency is 1.96 eV for the majority spin and 1.95 eV for the minority spin, which add in squares. In these sums the two spins have 0.26 and 0.24 states per eV and atom, with root-mean-square velocities of 2.93 and 3.07 × 10⁵ m/s. With one relaxation time, the current's spin polarisation is 0%."]}, "run_times": {"this_property": ["r²SCAN single point with band energies, 6 runs (11 atoms, 576 k-points, spin-polarised): from 31 s (bands at 126 k-points) to 51 s (bands at 320 k-points) on 16 vCPUs (AMD EPYC), summing to 4.1 min.", "BoltzTraP2, band interpolation and Boltzmann transport, 3 runs (11 atoms, 15 bands): from 3 s (126 irreducible k-points) to 9 s (864 irreducible k-points) on 4 vCPUs (AMD EPYC), summing to 15 s.", "Together these used 67 vCPU-minutes."]}}